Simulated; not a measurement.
{"formula": "Ge3N4", "space_group": "Fd-3m", "property": "point defect", "of": {"defect": "Al on Ge's site", "site": ["Ge", "16d", 0.5, 0.5, 0.5]}, "method": {"name": "r²SCAN supercell at one k-point, searched from several starting structures in PBEsol, relaxed in VASP, given its energies by single points in our DFT code, corrected for its size, and set against HSE06's band edges", "program": "VASP 6.6.1 for the supercells' structures, with our DFT code for their energies, our DFT code for the band edges and the permittivity, and pydefect 0.10.1 for the correction", "known_error": "Twenty-four acceptors' levels were 0.26 eV from measured ones on average, and mostly too deep, and localised holes were up to 0.8 eV too deep; formation energies were 0.5 eV off for Schottky and Frenkel pairs, nearly all in halides, and a like calculation of neutral oxygen vacancies was 0.8 eV off. All those tests but the oxygen vacancies' had VASP's energies for the supercells, and not our DFT code's. The cells weren't relaxed again in our DFT code, which would usually change the energies only slightly."}, "notes": ["Charges from +1 to −1 were calculated, in a supercell of 84 atoms whose images lie 10.1 Å apart. There, at one mean-value k-point, away from Γ, VASP relaxed seven defect structures with PBEsol, and then, with r²SCAN, the best at each charge that the defect held. A relaxation stops, often at its first step in the second functional, once it is predicted to gain under 4 meV more in the first or 8 meV in the second, and that gain is counted. One that runs out of steps may have up to 50 meV left. The size correction (after Kumagai and Oba) uses a static permittivity of 14.8. Of two sites it is on the one that is lowest at a charge of −1, by 0.34 eV in PBEsol. Its other charges were started only there, and on another site its levels may differ.", "The remaining notes are on the crystal's structure and ground state.", "The gap in r²SCAN is typically 20 to 30% too narrow, by our tests."], "caution": "Some of these results are doubtful; see the notes after them.", "values": {"host_band_gap_eV": 3.44, "stable_charges": [0, -1], "further_charges_may_be_stable": true, "transition_levels": [{"charges": "0/-1", "above_valence_band_eV": 0.39, "below_conduction_band_eV": 3.05}], "formation_energy_with_fermi_level_at_valence_band_top_eV": {"0": 2.02, "-1": 2.41}, "formation_energy_with_fermi_level_in_mid_gap_eV": 0.69, "growth_for_these_energies": {"chemical_potentials_from_elements_at_0_K_eV": {"Al": -3.16, "Ge": 0.0}, "in_equilibrium_with": ["elemental Ge", "solid AlN from the Materials Project"]}, "unpaired_electrons": {"0": 1, "-1": 0}}, "structure": {"origin_choice": 2, "cell": {"a": 8.215}, "sites": [["Ge", "8a", 0.125, 0.125, 0.125], ["Ge", "16d", 0.5, 0.5, 0.5], ["N", "32e", 0.2581, 0.2581, 0.2581]], "relaxed_in": "r²SCAN", "starting_structure": "a calculated one from the Materials Project"}, "ground_state": {"method": "r²SCAN", "program": "our DFT code", "energy_above_hull_meV_per_atom": 108, "magnetic_order": "none"}, "notes_on_the_results": {"notes": ["Aligned by the mean electrostatic potential, HSE06's valence-band top lies 0.55 eV below r²SCAN's, and its conduction-band bottom 0.21 eV above r²SCAN's, whose gap is 2.68 eV with the supercell's settings. Unless it is said below, a deep level stays put while those edges move, so its depth changes by that edge's shift.", "The formation energies and levels are from single points in our DFT code with r²SCAN, at the same k-point, on the structures that VASP relaxed: the perfect cell's and the defect's at a charge of −1, and also as the trapped hole distorts it. The elements' energies are our DFT code's too, as the chemical potentials are. The structures, the spins, the orbitals that decide which states count and the relaxation that follows a capture are VASP's. So are r²SCAN's own gap and band edges above.", "At the level (0/−1) the hole is localised on and around one N (one with 1 Al and 3 Ge neighbours), though it is at the point of spreading. Its energy is taken from the orbital that it empties, in the distorted cell with that orbital filled, since r²SCAN would spread it out, and moves with the valence-band top from r²SCAN to HSE06. In our tests holes that spread this far over their neighbours came out 0.2 to 0.3 eV too deep in a cell of the usual size. It isn't known whether the defect can turn positive, since no starting structure put a second hole into the first one's distortion.", "At a charge of −1, it has 6 N at 1.98 Å, where Ge had 6 N at 1.99 Å. At a charge of 0 the defect has the localised hole. 29% of its orbital is on one N, with 23% in all on two more N nearby. The first N's 3 bonds to Ge, of 1.87 to 1.97 Å, lengthen by between 0.02 and 0.08 Å, and its bond to Al, of 1.98 Å, lengthens by 0.11 Å.", "By these energies the crystal can't form from N₂ at 1000 K and 1 bar (−1.03 eV for N), so the growth that needs the least of that gas is taken, whether or not it is the best.", "The following capture's numbers are only for information, and aren't settled, since the carrier is loosely trapped, and in GaN such a one's emission came out 0.8 eV too low. At a charge of 0 the defect can capture an electron from the conduction-band bottom, which frees 3.05 eV. The atoms then move, by 1.1 amu^½ Å in mass-weighted distance, and give 0.50 eV to phonons, so the emission peaks at 2.55 eV. Of that relaxation, 0.18 eV is the correction for the cell's size, mostly for the ions' polarisation beyond it. The motion and its forces are only those within the cell. By the forces that set off that motion, the phonons' mean energy is 65 meV, and so the Huang–Rhys factor is 7.6. That makes the band 0.42 eV wide at half its height in the cold, and 0.46 eV at 300 K. The two states' parabolas cross 3.3 eV up, which is the classical barrier to capture without light. Any error in HSE06's gap passes into these energies.", "With the Fermi level less than 1.03 eV below the conduction-band bottom its energy is below zero, so it would form until it had pushed the Fermi level back.", "Only the nearest neighbours are listed, so longer bonds may be left out. HSE06 often makes so wide a gap too narrow, by a few tenths of an eV or, in the widest, by over 2 eV, so levels may lie further from one edge or both than is given, and one just inside the true gap may be missed. The edges' error also passes into the formation energies of charged states, and of those with a shallow or localised carrier.", "The remaining notes are on the crystal's structure and ground state.", "The crystal lies 108 meV per atom above another structure of this formula, one from the Materials Project in space group P31c."]}, "run_times": {"this_property": ["Our DFT code, r²SCAN single point, 4 runs: from 5 s (14 atoms, 4×4×4 k-mesh) to 49 s (84 atoms, 1 k-point) on 4 vCPUs, summing to 2.5 min.", "Our DFT code, HSE06 single point with band energies (14 atoms, 4×4×4 k-mesh, bands at 1 k-point): 16 s on 16 vCPUs (AMD EPYC).", "Our DFT code, r²SCAN single point with band energies, 2 runs (14 atoms, 5×5×5 k-mesh): 6 s (bands at 4 k-points) and 11 s (bands at 16 k-points) on 4 vCPUs.", "Our DFT code, r²SCAN DFPT Γ-point phonons, permittivity and Born charges with their ground state (14 atoms, 5×5×5 k-mesh, further k-points of its own for the field's response): 42 s on 4 vCPUs (AMD EPYC 9R45).", "pydefect, finite-size charge corrections, 10 runs: 1 to 4 s each on 4 vCPUs (AMD EPYC), summing to 27 s.", "Its runs, timed or not, include those on the perfect crystal, and any on an element, but not those behind its hull of competing phases."]}}